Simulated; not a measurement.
{"material": "amorphous SiO₂/largely crystalline HfO₂ with an oxide layer of 50% Li and 50% Ti", "family": "dipole layers between amorphous silica and largely crystalline hafnia", "design": {"dopant": "Li", "codopant": "Ti", "share": 50}, "added_cations_1e14_per_cm2": {"Li": 3.63, "Ti": 3.63}, "method": "Learned potentials made this structure. NEP89 quenched the two films, and PET-MAD relaxed them, and then, with every mass set to 25 u, melted the middle of the stack at 5000 K, held it at 3200 K for 4.5 ps, cooled it to 1400 K in 9 ps and then to 100 K, and relaxed it. r²SCAN at 500 eV (PAW, Γ point, dipole correction) then relaxed it for up to 12 steps, towards 0.12 eV/Å. Atoms tagged 0 stayed where the potentials put them, and those tagged 2 moved as one body. The undoped stacks' and crystalline oxides' values were calculated beforehand in the DFT code, with the same PAW files. A threshold shift is the vacuum step of a blank, which is the same stack with a layer of HfO₂, less this stack's.", "check_against_measurements": "This method missed its check: for six elements, differences between mean shifts were 0.32 V off, where 0.25 was allowed and predicting no change gives 0.44. That supports a large change's direction, and not its size. The other quantities are unchecked. No measured shift was compared for Li. Measured with Ti alone, in other stacks: about +0.25 V for 1 nm of its oxide (Maeng et al., Applied Physics Letters 96, 082905, 2010).", "limits": "There is no silicon channel, gate metal or fixed charge, and the layer was put at the interface by hand. The potentials have no explicit long-range electrostatics. PET-MAD's energies favour large dipoles more than r²SCAN's do, so it probably exaggerates differences between layers. The slab's free faces can set its gap. The melt's height is fixed by an assumed volume for each oxide, which the added thickness mostly repeats.", "note": "This is one small glass. Its step scatters from glass to glass by 0.6 to 1.2 V, depending on the layer, so only the mean of many is a prediction. A state's shares are as the DFT code divides it among the atoms, and another division would give other shares.", "zero_of_the_shifts": "The blank only adds HfO₂ to HfO₂, which should shift nothing, yet its vacuum step lies 0.26 ± 0.05 V from that of the stack with no layer, for an unknown cause. So the zero of these shifts is unsure by about that much, and those from the blank were mostly more negative than the measured ones.", "threshold_shift_of_all_cells_V": {"mean": -0.652, "standard_error": 0.075, "cells": 128, "mean_from_the_stack_with_no_layer": -0.387}, "r2SCAN": {"vacuum_step_hafnia_less_silica_eV": 0.411, "slab_gap_eV": 2.483, "highest_filled_state_shares": {"O": 0.95, "Si": 0.0, "Hf": 0.05, "Li": 0.0, "Ti": 0.0}, "lowest_empty_state_shares": {"O": 0.18, "Si": 0.0, "Hf": 0.01, "Li": 0.0, "Ti": 0.8}, "threshold_shift_V": -1.361, "largest_force_left_eV_per_angstrom": 0.093, "dopants": {"Li": {"effective_coordination_number": 3.33, "oxygen_bond_angstrom": 1.948, "share_of_its_oxygens_on_Si": 0.62, "share_of_its_oxygens_on_Hf": 0.38}, "Ti": {"effective_coordination_number": 4.09, "oxygen_bond_angstrom": 1.853, "share_of_its_oxygens_on_Si": 0.29, "share_of_its_oxygens_on_Hf": 0.5}}, "Si_O_Si_bridges": 43, "oxygens_on_one_Si": 10, "O_O_bonds": 0}, "structure_from_the_learned_potentials": {"cell_angstrom": [10.5, 10.5, 28.0], "elements": "O O O O Si O O Si O O O Si O O Si O O Si O O O O O O O O O O Si O Si O Si O O Si O Si O O O O Si O Si O O Si O O Si Si Si O O Si O O O O O Si Si O Si Si O Si Si Si O O O O O O O O O O Hf Hf Hf Hf Hf O Hf O O Hf Hf O O O O O O O O Hf O O O Hf Hf O Hf O O Hf Hf O Hf O O Hf O O O O O O Hf O O Hf Hf Hf O O Hf Hf Hf O Hf O O O O O O O O O Li Ti O Ti Li O Li O O O Ti O Li O O Ti O O", "tags": "010000101011000010001100101101100111011101101010101010001111111000110110212121212221211122121222221122121221111222212111122112112111222211111221111111111111111111", "positions_angstrom": [[1.927, 1.31, 7.558], [6.643, 7.891, 11.002], [3.949, 4.829, 5.786], [0.362, 1.265, 5.437], [1.901, 1.433, 5.925], [4.692, 8.739, 5.302], [9.774, 6.592, 16.611], [2.369, 4.428, 5.916], [9.054, 1.413, 14.929], [0.579, 6.617, 7.36], [4.458, 6.217, 16.205], [2.979, 5.138, 11.974], [9.398, 4.539, 7.137], [5.057, 4.369, 7.987], [8.849, 8.543, 5.982], [2.846, 0.21, 5.41], [0.394, 9.398, 12.08], [0.757, 1.27, 8.674], [10.086, 7.746, 5.261], [2.122, 8.178, 5.781], [6.481, 10.33, 11.999], [6.634, 5.521, 9.669], [7.41, 8.107, 5.349], [7.438, 3.297, 8.363], [5.646, 3.187, 10.408], [5.612, 6.641, 6.596], [4.518, 7.923, 9.37], [2.236, 8.25, 10.529], [5.364, 5.053, 6.556], [7.9, 5.71, 12.003], [1.933, 6.835, 14.251], [6.166, 9.104, 7.42], [8.04, 3.655, 6.886], [1.962, 4.187, 11.131], [0.296, 5.234, 9.476], [9.013, 8.392, 9.138], [9.86, 1.13, 7.869], [5.048, 10.04, 12.787], [0.615, 2.936, 16.038], [0.565, 2.659, 9.503], [2.357, 2.89, 5.363], [8.173, 9.604, 9.831], [7.419, 6.479, 10.661], [6.804, 4.389, 6.075], [0.51, 3.924, 10.481], [1.598, 4.3, 7.372], [4.281, 8.831, 11.969], [5.981, 8.136, 6.113], [5.612, 10.158, 9.646], [1.528, 5.65, 5.162], [0.024, 9.105, 13.678], [9.491, 1.085, 6.282], [6.154, 4.003, 9.186], [8.904, 10.156, 5.83], [3.611, 9.394, 7.608], [0.962, 7.053, 5.843], [0.512, 7.622, 14.109], [0.079, 8.61, 9.471], [8.725, 6.991, 9.854], [1.239, 0.262, 9.876], [3.895, 6.184, 11.1], [6.756, 9.502, 10.638], [3.806, 7.793, 10.816], [8.875, 8.168, 7.556], [4.966, 9.235, 8.499], [0.256, 5.11, 7.875], [9.762, 3.872, 11.482], [8.775, 4.479, 12.644], [3.306, 9.262, 6.009], [1.006, 9.339, 10.602], [0.876, 10.079, 14.663], [8.444, 2.309, 6.062], [2.542, 6.59, 22.776], [2.478, 2.815, 19.07], [2.538, 1.341, 22.779], [6.156, 10.424, 19.201], [6.04, 9.03, 22.835], [9.427, 5.336, 19.233], [4.287, 1.38, 20.825], [4.153, 4.14, 17.44], [9.54, 5.219, 21.305], [4.29, 2.634, 22.409], [0.791, 7.882, 22.407], [4.858, 8.172, 15.765], [7.789, 7.883, 22.406], [0.744, 0.707, 17.144], [0.635, 6.466, 18.58], [9.245, 2.66, 18.545], [7.789, 1.383, 20.824], [0.79, 2.632, 22.407], [0.746, 2.67, 18.133], [2.54, 9.031, 22.838], [2.096, 6.21, 12.768], [0.792, 4.104, 21.019], [0.786, 1.382, 20.823], [2.54, 3.782, 22.836], [9.539, 6.587, 22.777], [7.787, 6.633, 20.822], [7.216, 6.192, 17.724], [0.68, 9.667, 18.511], [6.038, 6.59, 22.777], [9.54, 3.778, 22.83], [2.614, 5.848, 19.108], [2.542, 10.469, 21.31], [7.581, 10.167, 15.129], [6.04, 1.341, 22.779], [6.04, 5.219, 21.306], [7.673, 3.385, 13.189], [3.099, 7.873, 14.659], [8.307, 7.704, 17.35], [4.46, 2.84, 18.998], [7.79, 9.356, 21.019], [6.04, 10.47, 21.309], [9.54, 9.027, 22.83], [6.04, 3.781, 22.833], [7.871, 1.022, 18.652], [4.288, 6.631, 20.82], [1.357, 2.002, 13.644], [4.896, 8.033, 17.952], [8.398, 3.959, 16.329], [5.788, 4.87, 19.244], [4.29, 4.104, 21.019], [4.29, 7.881, 22.407], [9.561, 0.121, 19.276], [4.425, 1.348, 17.782], [7.79, 2.634, 22.407], [4.328, 9.973, 18.41], [7.838, 4.361, 18.391], [4.29, 9.354, 21.02], [8.954, 9.307, 13.944], [10.428, 4.882, 15.752], [4.435, 6.111, 18.369], [9.542, 10.469, 21.307], [0.794, 9.355, 21.02], [2.54, 5.219, 21.306], [7.789, 4.106, 21.018], [2.514, 10.192, 19.223], [1.819, 5.542, 15.225], [6.645, 2.651, 18.489], [9.751, 8.108, 18.731], [9.667, 4.887, 13.902], [9.54, 1.337, 22.779], [0.789, 6.63, 20.822], [6.94, 8.293, 15.876], [1.213, 7.084, 9.266], [0.323, 1.328, 15.185], [3.786, 4.075, 12.909], [3.085, 2.322, 13.49], [5.917, 3.392, 12.134], [0.756, 4.657, 17.663], [2.15, 9.178, 15.855], [8.139, 10.159, 17.06], [4.112, 0.86, 12.922], [5.898, 4.05, 15.185], [4.245, 4.393, 15.674], [3.936, 9.798, 16.413], [4.615, 1.166, 15.944], [5.584, 9.522, 14.227], [6.532, 1.435, 15.306], [7.458, 2.987, 15.035], [1.542, 8.091, 17.625], [3.547, 2.635, 15.167]]}, "structure_after_r2SCAN": {"cell_angstrom": [10.5, 10.5, 28.0], "elements": "O O O O Si O O Si O O O Si O O Si O O Si O O O O O O O O O O Si O Si O Si O O Si O Si O O O O Si O Si O O Si O O Si Si Si O O Si O O O O O Si Si O Si Si O Si Si Si O O O O O O O O O O Hf Hf Hf Hf Hf O Hf O O Hf Hf O O O O O O O O Hf O O O Hf Hf O Hf O O Hf Hf O Hf O O Hf O O O O O O Hf O O Hf Hf Hf O O Hf Hf Hf O Hf O O O O O O O O O Li Ti O Ti Li O Li O O O Ti O Li O O Ti O O", "tags": "010000101011000010001100101101100111011101101010101010001111111000110110212121212221211122121222221122121221111222212111122112112111222211111221111111111111111111", "positions_angstrom": [[1.927, 1.31, 7.558], [6.644, 7.88, 10.99], [3.949, 4.829, 5.786], [0.362, 1.265, 5.437], [1.901, 1.433, 5.925], [4.692, 8.739, 5.302], [9.746, 6.633, 16.535], [2.369, 4.428, 5.916], [9.056, 1.425, 14.901], [0.579, 6.617, 7.36], [4.461, 6.223, 16.111], [2.996, 5.133, 11.956], [9.398, 4.539, 7.137], [5.057, 4.369, 7.987], [8.849, 8.543, 5.982], [2.846, 0.21, 5.41], [0.406, 9.426, 12.057], [0.757, 1.27, 8.674], [10.086, 7.746, 5.261], [2.122, 8.178, 5.781], [6.495, 10.336, 11.975], [6.608, 5.505, 9.666], [7.41, 8.107, 5.349], [7.438, 3.297, 8.363], [5.62, 3.15, 10.383], [5.612, 6.641, 6.596], [4.529, 7.914, 9.353], [2.247, 8.244, 10.504], [5.364, 5.053, 6.556], [7.902, 5.694, 11.982], [1.915, 6.849, 14.202], [6.166, 9.104, 7.42], [8.04, 3.655, 6.886], [1.982, 4.178, 11.106], [0.315, 5.233, 9.471], [9.014, 8.366, 9.142], [9.86, 1.13, 7.869], [5.053, 10.053, 12.752], [0.61, 2.971, 15.988], [0.579, 2.659, 9.49], [2.357, 2.89, 5.363], [8.185, 9.584, 9.829], [7.407, 6.46, 10.651], [6.804, 4.389, 6.075], [0.525, 3.92, 10.474], [1.598, 4.3, 7.372], [4.29, 8.845, 11.93], [5.981, 8.136, 6.113], [5.617, 10.155, 9.64], [1.528, 5.65, 5.162], [0.013, 9.12, 13.649], [9.491, 1.085, 6.282], [6.144, 3.988, 9.187], [8.904, 10.156, 5.83], [3.611, 9.394, 7.608], [0.962, 7.053, 5.843], [0.492, 7.623, 14.028], [0.078, 8.566, 9.48], [8.702, 6.953, 9.813], [1.232, 0.236, 9.839], [3.91, 6.181, 11.082], [6.765, 9.492, 10.628], [3.814, 7.787, 10.8], [8.875, 8.168, 7.556], [4.966, 9.235, 8.499], [0.256, 5.11, 7.875], [9.761, 3.858, 11.445], [8.766, 4.452, 12.611], [3.306, 9.262, 6.009], [1.011, 9.324, 10.589], [0.86, 10.08, 14.64], [8.444, 2.309, 6.062], [2.506, 6.654, 22.695], [2.445, 2.88, 19.004], [2.502, 1.404, 22.698], [6.125, 10.468, 19.114], [6.004, 9.094, 22.753], [9.389, 5.405, 19.154], [4.251, 1.444, 20.743], [4.147, 4.162, 17.363], [9.504, 5.283, 21.223], [4.254, 2.697, 22.327], [0.755, 7.946, 22.325], [4.85, 8.19, 15.712], [7.753, 7.947, 22.325], [0.712, 0.754, 17.092], [0.607, 6.511, 18.519], [9.202, 2.713, 18.506], [7.753, 1.447, 20.742], [0.754, 2.696, 22.326], [0.705, 2.72, 18.093], [2.504, 9.094, 22.757], [2.092, 6.203, 12.725], [0.756, 4.168, 20.937], [0.75, 1.445, 20.741], [2.504, 3.845, 22.755], [9.503, 6.651, 22.695], [7.751, 6.696, 20.74], [7.187, 6.194, 17.613], [0.642, 9.704, 18.456], [6.002, 6.653, 22.695], [9.504, 3.842, 22.748], [2.585, 5.901, 19.018], [2.506, 10.533, 21.228], [7.576, 10.174, 15.084], [6.004, 1.404, 22.698], [6.004, 5.283, 21.224], [7.68, 3.344, 13.128], [3.084, 7.888, 14.594], [8.282, 7.718, 17.306], [4.419, 2.861, 18.93], [7.754, 9.419, 20.937], [6.004, 10.533, 21.227], [9.504, 9.091, 22.748], [6.004, 3.845, 22.752], [7.836, 1.069, 18.58], [4.252, 6.694, 20.738], [1.374, 1.993, 13.62], [4.863, 8.048, 17.878], [8.395, 3.97, 16.276], [5.771, 4.921, 19.176], [4.254, 4.167, 20.938], [4.254, 7.945, 22.325], [9.533, 0.181, 19.199], [4.356, 1.366, 17.73], [7.754, 2.697, 22.326], [4.295, 9.992, 18.352], [7.799, 4.395, 18.349], [4.254, 9.417, 20.938], [8.937, 9.316, 13.876], [10.392, 4.91, 15.715], [4.409, 6.13, 18.293], [9.506, 10.532, 21.225], [0.758, 9.419, 20.939], [2.504, 5.282, 21.225], [7.753, 4.169, 20.936], [2.48, 10.23, 19.147], [1.783, 5.57, 15.185], [6.601, 2.686, 18.372], [9.724, 8.151, 18.68], [9.664, 4.876, 13.852], [9.504, 1.4, 22.698], [0.753, 6.694, 20.741], [6.925, 8.316, 15.832], [1.219, 7.053, 9.302], [0.322, 1.342, 15.187], [3.798, 4.083, 12.899], [3.086, 2.329, 13.472], [5.922, 3.205, 12.122], [0.711, 4.692, 17.617], [2.132, 9.175, 15.831], [8.135, 10.179, 17.002], [4.144, 0.886, 12.862], [5.92, 4.04, 15.123], [4.268, 4.413, 15.607], [3.933, 9.819, 16.347], [4.613, 1.171, 15.902], [5.582, 9.519, 14.177], [6.527, 1.429, 15.253], [7.477, 2.978, 14.999], [1.495, 8.145, 17.533], [3.547, 2.643, 15.138]]}, "run_times": ["melt and quench of 2 cells with the learned potential PET-MAD, 64 runs (162 atoms): 2,114 to 5,623 s each on 4 vCPUs (AMD EPYC, Intel Xeon).", "r²SCAN relaxation, 128 runs (162 atoms): 72 to 1,006 s each on 16 vCPUs (AMD EPYC, Intel Xeon).", "HSE06 single point, 4 runs (162 atoms): 407 to 1,090 s each on 16 vCPUs (AMD EPYC, Intel Xeon)."]}